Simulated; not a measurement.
{"formula": "Mg14ZnMnO16", "space_group": "P4/mmm", "property": "band gap and magnetic moments under pressure", "method": {"name": "r²SCAN+U (U = 1.7 eV on Mn), from cells of slightly less and more volume with the shape and atoms relaxed, at 0 K", "program": "dft", "known_error": "In our tests of r²SCAN on nine mostly stiff crystals without moments, the gap's dE/d ln V was on average 1.0 eV from the measured one and its dE/dP 7 meV per GPa, though a soft crystal's error per GPa can be many times that, and those tests say nothing of a magnet's slopes."}, "notes": ["The remaining notes are on the crystal's structure and ground state.", "In our tests on oxides of divalent Mn or Ni, the gap in r²SCAN with a U was mostly too narrow, by up to 1.8 eV.", "r²SCAN+U can choose the wrong magnetic order, or give one to a crystal that really has none."], "structure": {"cell": {"a": 8.456, "c": 4.228}, "sites": [["Mg", "2e", 0, 0.5, 0.5], ["Mg", "4k", 0.2488, 0.2488, 0.5], ["Mg", "4l", 0.2497, 0, 0], ["Mg", "4n", 0.2477, 0.5, 0], ["Zn", "1b", 0, 0, 0.5], ["Mn", "1d", 0.5, 0.5, 0.5], ["O", "1a", 0, 0, 0], ["O", "1c", 0.5, 0.5, 0], ["O", "2f", 0, 0.5, 0], ["O", "4j", 0.2499, 0.2499, 0], ["O", "4m", 0.2519, 0, 0.5], ["O", "4o", 0.2427, 0.5, 0.5]], "relaxed_in": "r²SCAN+U (U = 1.7 eV on Mn)", "starting_structure": "a calculated one from the Materials Project"}, "values": {"gap_slope_with_pressure_meV_per_GPa": 24.7, "gap_slope_with_log_volume_eV": -4.13, "least_direct_gap_slope_with_log_volume_eV": null, "log_moment_slope_with_log_volume": 0.05, "hydrostatic_bulk_modulus_GPa": 167}, "ground_state": {"method": "r²SCAN+U", "program": "dft", "energy_above_hull_meV_per_atom": 13, "band_gap_eV": 3.06, "magnetic_order": "antiferromagnetic"}, "notes_on_the_results": {"notes": ["With 2% less and more volume (steps of 0.02 in ln V), and the shape and atoms relaxed, in the same magnetic order, the pressure changes by +3.48 and −3.21 GPa, which is a bulk modulus of 167 GPa. Each 1% of volume changes a by 0.33% and c by 0.33%.", "The r²SCAN+U gap changes by +84 meV when squeezed and by −82 meV when stretched, so dE/d ln V is −4.13 eV and dE/dP is 24.7 meV per GPa.", "The least direct gap is given no slope, since the cell folds the bands of a smaller one.", "The integral of the spin density's size, which is 0.15 μB per atom, changes by −0.10% when squeezed and by +0.09% when stretched, so d ln m/d ln V is 0.05."]}, "run_times": {"this_property": ["r²SCAN+U relaxation in a fixed cell, 6 runs (64 atoms, 90 k-points, spin-polarised): from 49 s to 3.2 min (both of those: 3 steps) on 16 vCPUs, summing to 11 min.", "r²SCAN+U single point with band energies, 3 runs (64 atoms, 90 k-points, bands at 25 k-points, spin-polarised): 63 s to 1.9 min each on 16 vCPUs (Intel Xeon), summing to 4.0 min.", "Together these used 4.1 vCPU-hours."]}}